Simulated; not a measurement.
{"material": "amorphous Sc₀.₆La₀.₄O₁.₅ on monolayer MoS₂", "family": "amorphous insulators on monolayer channels", "design": {"channel": "MoS2", "host": "Sc", "guest": "La", "share": 0.4, "nitrogen": 0}, "what": "one periodic stack of amorphous Sc₀.₆La₀.₄O₁.₅ and monolayer MoS₂, with two interfaces", "formula": "La18Mo12Sc26H8O70S24", "method": "A stack is periodic, with one perfect trigonal prismatic sheet of 12 formula units between the two faces of a film of the insulator. The film was melted and quenched alone by the learned potential PET-MAD, with every mass set to 25 u, and four hydrogens on each face, which extra anions balance (two H₂O in an oxide). Restraints kept it within 21 Å, the anions apart, and each hydrogen on an anion near its face. That potential, with D3's dispersion, laid the sheet on the film and set the stack's height. Then r²SCAN+rVV10 relaxed its atoms for up to about eight steps at Γ, and r²SCAN at one other k-point lined up the sheet and the film's middle by the potentials at their atoms. The insulator's edges are medians over 6 cells of the glass alone, which PET-MAD quenched and r²SCAN relaxed. They are from PBE0 with 1/ε∞ of exact exchange, in one snapshot of PET-MAD's zero-point and 300 K vibrations. The sheet is cut from the 2H crystal, as r²SCAN+rVV10 relaxes that. Its edges are the free sheet's in HSE06, each moved as spin–orbit coupling moves r²SCAN's. The code is our DFT code, but for the crystal, the spin–orbit shifts and the glass's ε∞, which are VASP's.", "check_against_measurements": {"summary": "This method failed its check, against 20 barriers for holes by photoemission on MoS₂ and WS₂ of one or more layers. A change of insulator was 1.31 eV off (root mean square), where 0.5 was allowed and predicting no change gives 1.28. The values were 1.0 eV off, and the worst, one each of TiO₂ and ZnO, 2.5 eV. Three changes of channel on silica were 0.95 eV off, against 0.57. Six conduction edges by internal photoemission were from 0.4 eV too low to 1.4 eV too high. These figures are from before hydrogen was tethered to the anions in the melt. The channel's gap, which the barrier for electrons subtracts, is unchecked, as are the density, the permittivity and the bonds.", "properties": {}}, "caveats": ["The barriers rest on the dipoles of the film's faces, which the potential and the assumed amount of hydrogen set, and the standard errors leave that out. The potential feels no long-range field, and nothing keeps a film unpolarised. So a stack's barriers are for the film's middle, between faces whose own can differ by 2 eV. An insulator that is grown on a sheet may meet it quite differently, and its screening of the sheet's gap isn't included.", "A stack has a gap if r²SCAN gives it over 0.3 eV at its one k-point. The others are averaged in, and the mean is unsound if they are the majority.", "By our own rule, a cell is partly crystallised if its cations' strongest Bragg peak is over half a perfect crystal's. Glassy ones have 0.15 to 0.4 of it, and some lie between.", "The hybrid's gaps of these glasses can miss those of real films by about 2 eV either way. Silica's is 9.9 eV against a measured 8.9 (Afanas'ev and Stesmans, 2000).", "The quick quench leaves defects in some films, such as molecules of water, or silicon with under four anions."], "this_stack": {"electron_barrier_ev": 3.408, "hole_barrier_ev": 0.122, "r2scan_gap_at_one_k_point_ev": 1.299}, "mean_of_all_stacks": {"electron_barrier_ev": 3.569, "hole_barrier_ev": -0.037, "percent_with_a_gap": 100.0}, "partly_crystallised": false, "strongest_bragg_peak_of_the_cations": 0.29, "closest_pair_across_without_hydrogen": {"atoms": "S–O", "angstrom": 2.87}, "hydrogens_on_no_anion": 0, "oxygens_with_two_or_more_hydrogens": 0, "quench_ps": 15.0, "structure_from_learned_potential": {"lattice_angstrom": [[11.0, 0.0, 0.0], [-5.5, 9.526, 0.0], [0.0, 0.0, 24.233]], "sites_fractional": [["Mo", 0.1566, 0.6649, 0.0352], ["S", 0.8227, 0.3287, 0.9728], ["S", 0.8214, 0.3321, 0.1013], ["Mo", 0.3223, 0.9977, 0.0358], ["S", 0.99, 0.6639, 0.9708], ["S", 0.9905, 0.6661, 0.0985], ["Mo", 0.1547, 0.1641, 0.0372], ["S", 0.8223, 0.8328, 0.9711], ["S", 0.8212, 0.8312, 0.0971], ["Mo", 0.322, 0.4977, 0.0366], ["S", 0.9899, 0.1666, 0.973], ["S", 0.9885, 0.1649, 0.1012], ["Mo", 0.4896, 0.8321, 0.036], ["S", 0.1556, 0.4965, 0.972], ["S", 0.1564, 0.5002, 0.1006], ["Mo", 0.4875, 0.3285, 0.036], ["S", 0.1572, 0.0005, 0.9713], ["S", 0.1552, 0.9964, 0.1003], ["Mo", 0.6537, 0.6629, 0.0351], ["S", 0.3198, 0.3293, 0.9731], ["S", 0.323, 0.3315, 0.101], ["Mo", 0.8224, 0.0009, 0.0359], ["S", 0.4873, 0.6646, 0.9715], ["S", 0.4899, 0.6656, 0.1001], ["Mo", 0.6552, 0.1635, 0.0369], ["S", 0.3235, 0.8321, 0.9711], ["S", 0.3222, 0.8311, 0.0996], ["Mo", 0.8234, 0.4971, 0.0355], ["S", 0.4894, 0.1632, 0.9719], ["S", 0.4878, 0.1634, 0.1005], ["Mo", 0.9908, 0.8318, 0.0344], ["S", 0.6547, 0.4957, 0.9716], ["S", 0.6556, 0.4963, 0.0989], ["Mo", 0.9891, 0.3311, 0.0373], ["S", 0.656, 0.999, 0.9719], ["S", 0.6553, 0.9976, 0.1008], ["O", 0.7151, 0.8014, 0.794], ["O", 0.0084, 0.7873, 0.3933], ["Sc", 0.0728, 0.7945, 0.6922], ["O", 0.3847, 0.3365, 0.6721], ["O", 0.6093, 0.0074, 0.389], ["O", 0.2006, 0.998, 0.7313], ["Sc", 0.3474, 0.0676, 0.6653], ["O", 0.0894, 0.6241, 0.7167], ["O", 0.8074, 0.2175, 0.4816], ["Sc", 0.1789, 0.7561, 0.4151], ["O", 0.6725, 0.1039, 0.2696], ["O", 0.7154, 0.474, 0.6472], ["Sc", 0.9984, 0.5962, 0.7913], ["O", 0.0438, 0.1373, 0.8388], ["O", 0.6819, 0.7297, 0.6577], ["Sc", 0.6686, 0.9623, 0.7764], ["O", 0.3361, 0.5101, 0.2507], ["O", 0.9326, 0.6256, 0.218], ["O", 0.399, 0.6203, 0.5211], ["O", 0.8852, 0.8085, 0.5506], ["Sc", 0.6757, 0.3056, 0.8058], ["Sc", 0.0565, 0.9837, 0.5763], ["O", 0.1454, 0.3515, 0.4777], ["O", 0.3726, 0.3187, 0.55], ["La", 0.9656, 0.1353, 0.4473], ["O", 0.4565, 0.6229, 0.7374], ["Sc", 0.8153, 0.68, 0.6159], ["O", 0.7646, 0.7858, 0.2963], ["O", 0.8022, 0.8762, 0.4349], ["La", 0.9133, 0.4792, 0.5002], ["La", 0.7042, 0.4398, 0.2394], ["O", 0.3985, 0.3314, 0.441], ["La", 0.764, 0.9891, 0.3238], ["O", 0.1078, 0.8008, 0.8181], ["Sc", 0.129, 0.9746, 0.3507], ["Sc", 0.9444, 0.8126, 0.4731], ["O", 0.625, 0.3129, 0.5048], ["La", 0.2306, 0.7567, 0.5739], ["Sc", 0.0476, 0.6688, 0.2849], ["La", 0.3359, 0.12, 0.4907], ["Sc", 0.3287, 0.493, 0.4412], ["O", 0.7918, 0.5905, 0.4664], ["O", 0.5625, 0.2432, 0.3761], ["O", 0.612, 0.9483, 0.6957], ["La", 0.7589, 0.6526, 0.374], ["O", 0.0236, 0.5332, 0.4192], ["La", 0.4493, 0.0279, 0.3214], ["O", 0.4956, 0.0177, 0.4929], ["O", 0.4327, 0.4447, 0.8572], ["O", 0.3106, 0.8691, 0.6676], ["Sc", 0.5189, 0.3741, 0.607], ["O", 0.1166, 0.5104, 0.8179], ["Sc", 0.6736, 0.6494, 0.7376], ["O", 0.4925, 0.1734, 0.7331], ["O", 0.2979, 0.4375, 0.3597], ["O", 0.1016, 0.3799, 0.6765], ["O", 0.8906, 0.7104, 0.7408], ["Sc", 0.5803, 0.4727, 0.4891], ["O", 0.0895, 0.0213, 0.4892], ["O", 0.2854, 0.9782, 0.4028], ["La", 0.9022, 0.8211, 0.2172], ["O", 0.5078, 0.7693, 0.3062], ["O", 0.8163, 0.2793, 0.6348], ["O", 0.6333, 0.8952, 0.5654], ["O", 0.0069, 0.6751, 0.6216], ["Sc", 0.5567, 0.6353, 0.2668], ["O", 0.833, 0.3757, 0.747], ["O", 0.67, 0.6178, 0.2078], ["O", 0.6188, 0.5672, 0.5659], ["O", 0.241, 0.774, 0.3267], ["O", 0.0735, 0.8672, 0.2792], ["O", 0.9719, 0.8943, 0.6519], ["Sc", 0.4144, 0.3111, 0.7627], ["O", 0.1074, 0.7493, 0.4955], ["Sc", 0.5349, 0.6922, 0.5862], ["O", 0.917, 0.2302, 0.3597], ["O", 0.364, 0.6356, 0.636], ["O", 0.877, 0.0541, 0.744], ["Sc", 0.3104, 0.6328, 0.3298], ["O", 0.4361, 0.8318, 0.7852], ["La", 0.9652, 0.9153, 0.796], ["O", 0.9386, 0.0736, 0.2406], ["Sc", 0.4246, 0.7841, 0.7006], ["O", 0.0175, 0.0673, 0.3592], ["O", 0.4444, 0.2143, 0.8348], ["O", 0.004, 0.1323, 0.5829], ["La", 0.5635, 0.8213, 0.4586], ["O", 0.0764, 0.5065, 0.5739], ["O", 0.2465, 0.0001, 0.5872], ["La", 0.8234, 0.9926, 0.6509], ["O", 0.5275, 0.1938, 0.6219], ["Sc", 0.6286, 0.1665, 0.4374], ["La", 0.1854, 0.3664, 0.5691], ["O", 0.5532, 0.6028, 0.4324], ["Sc", 0.3062, 0.4618, 0.6928], ["O", 0.827, 0.4742, 0.8484], ["O", 0.4981, 0.202, 0.246], ["O", 0.2587, 0.3689, 0.768], ["O", 0.5749, 0.4897, 0.3106], ["Sc", 0.939, 0.4162, 0.3549], ["La", 0.0083, 0.2905, 0.773], ["O", 0.6105, 0.449, 0.763], ["La", 0.6588, 0.1268, 0.5648], ["O", 0.8538, 0.5242, 0.3199], ["Sc", 0.4346, 0.3298, 0.3603], ["O", 0.2832, 0.1729, 0.319], ["La", 0.3381, 0.9694, 0.8025], ["O", 0.3296, 0.68, 0.4145], ["La", 0.1287, 0.2725, 0.3012], ["La", 0.3509, 0.5875, 0.8252], ["Sc", 0.9927, 0.478, 0.6532], ["O", 0.0939, 0.4983, 0.3012], ["Sc", 0.6823, 0.3023, 0.6849], ["O", 0.6755, 0.1265, 0.8133], ["H", 0.9121, 0.1092, 0.2092], ["H", 0.3053, 0.5272, 0.2158], ["H", 0.4097, 0.2006, 0.2437], ["H", 0.6487, 0.0983, 0.2311], ["H", 0.8371, 0.4938, 0.8875], ["H", 0.5134, 0.4834, 0.8812], ["H", 0.0991, 0.1803, 0.8713], ["H", 0.4281, 0.2728, 0.8608]]}, "structure_after_r2scan": {"lattice_angstrom": [[11.0, 0.0, 0.0], [-5.5, 9.526, 0.0], [0.0, 0.0, 24.233]], "sites_fractional": [["Mo", 0.1134, 0.6446, 0.0306], ["S", 0.7795, 0.3101, 0.9669], ["S", 0.7793, 0.3115, 0.0958], ["Mo", 0.2797, 0.9775, 0.0306], ["S", 0.9473, 0.6449, 0.9659], ["S", 0.9467, 0.6454, 0.0942], ["Mo", 0.1124, 0.1448, 0.0306], ["S", 0.7789, 0.811, 0.9655], ["S", 0.7789, 0.8109, 0.0941], ["Mo", 0.2795, 0.4774, 0.0306], ["S", 0.9459, 0.1455, 0.9662], ["S", 0.9458, 0.1442, 0.0953], ["Mo", 0.4467, 0.8114, 0.0312], ["S", 0.1126, 0.4772, 0.9663], ["S", 0.1138, 0.4785, 0.0955], ["Mo", 0.4462, 0.3103, 0.0299], ["S", 0.1136, 0.9788, 0.9658], ["S", 0.1122, 0.9775, 0.0949], ["Mo", 0.6127, 0.6429, 0.0302], ["S", 0.2789, 0.3107, 0.9658], ["S", 0.28, 0.3108, 0.095], ["Mo", 0.7794, 0.9783, 0.0303], ["S", 0.4461, 0.6451, 0.9664], ["S", 0.4469, 0.6437, 0.0951], ["Mo", 0.6124, 0.1438, 0.031], ["S", 0.2805, 0.811, 0.9659], ["S", 0.2796, 0.8111, 0.0954], ["Mo", 0.7796, 0.4782, 0.0308], ["S", 0.4466, 0.1428, 0.966], ["S", 0.4456, 0.1442, 0.095], ["Mo", 0.9461, 0.8112, 0.0297], ["S", 0.6137, 0.4769, 0.9658], ["S", 0.6116, 0.4759, 0.0948], ["Mo", 0.9467, 0.3114, 0.0313], ["S", 0.6124, 0.9777, 0.9661], ["S", 0.6134, 0.978, 0.0956], ["O", 0.7324, 0.8198, 0.7943], ["O", 0.0238, 0.7969, 0.3983], ["Sc", 0.0886, 0.7872, 0.7006], ["O", 0.4048, 0.3562, 0.672], ["O", 0.6222, 0.0116, 0.3896], ["O", 0.2452, 0.0774, 0.7383], ["Sc", 0.3567, 0.0789, 0.6684], ["O", 0.0826, 0.6028, 0.7184], ["O", 0.8201, 0.2201, 0.4801], ["Sc", 0.194, 0.7632, 0.4173], ["O", 0.6869, 0.112, 0.2688], ["O", 0.7588, 0.4613, 0.6432], ["Sc", 0.9922, 0.5939, 0.7914], ["O", 0.0528, 0.1442, 0.8363], ["O", 0.6923, 0.7316, 0.6611], ["Sc", 0.6773, 0.9754, 0.7811], ["O", 0.3505, 0.5137, 0.2522], ["O", 0.9488, 0.6293, 0.216], ["O", 0.4237, 0.6151, 0.5223], ["O", 0.9032, 0.8071, 0.5602], ["Sc", 0.6669, 0.314, 0.8051], ["Sc", 0.0704, 0.9841, 0.5843], ["O", 0.1573, 0.3562, 0.4806], ["O", 0.3916, 0.3194, 0.5547], ["La", 0.9811, 0.1379, 0.4492], ["O", 0.4658, 0.6374, 0.7396], ["Sc", 0.8291, 0.6764, 0.6255], ["O", 0.7775, 0.7909, 0.2956], ["O", 0.8172, 0.8786, 0.4406], ["La", 0.9284, 0.4812, 0.4991], ["La", 0.7164, 0.4434, 0.2429], ["O", 0.4098, 0.3341, 0.4447], ["La", 0.7772, 0.997, 0.3233], ["O", 0.1219, 0.8132, 0.7954], ["Sc", 0.1419, 0.978, 0.3522], ["Sc", 0.9562, 0.8153, 0.4796], ["O", 0.6351, 0.3126, 0.5058], ["La", 0.2404, 0.7594, 0.5777], ["Sc", 0.0647, 0.6732, 0.2835], ["La", 0.3478, 0.1216, 0.4942], ["Sc", 0.3417, 0.4959, 0.4442], ["O", 0.8048, 0.595, 0.4697], ["O", 0.5766, 0.2493, 0.3766], ["O", 0.6201, 0.9645, 0.7], ["La", 0.7773, 0.6624, 0.3765], ["O", 0.0397, 0.5419, 0.4177], ["La", 0.4611, 0.0333, 0.3234], ["O", 0.5065, 0.0162, 0.4933], ["O", 0.4555, 0.4758, 0.8713], ["O", 0.312, 0.8819, 0.6868], ["Sc", 0.5408, 0.376, 0.6099], ["O", 0.1159, 0.5179, 0.8243], ["Sc", 0.6771, 0.6546, 0.7432], ["O", 0.5175, 0.1902, 0.7348], ["O", 0.3123, 0.4415, 0.362], ["O", 0.1189, 0.3913, 0.6748], ["O", 0.8834, 0.6954, 0.7378], ["Sc", 0.5932, 0.4781, 0.4927], ["O", 0.1013, 0.0224, 0.4959], ["O", 0.3009, 0.9847, 0.4042], ["La", 0.9129, 0.8237, 0.2171], ["O", 0.5203, 0.7746, 0.3064], ["O", 0.8297, 0.2481, 0.6398], ["O", 0.6448, 0.8979, 0.5675], ["O", 0.0306, 0.6878, 0.6268], ["Sc", 0.5715, 0.6409, 0.2679], ["O", 0.8326, 0.3713, 0.7513], ["O", 0.6828, 0.6216, 0.2067], ["O", 0.6395, 0.568, 0.572], ["O", 0.2544, 0.7799, 0.3285], ["O", 0.0815, 0.8677, 0.2803], ["O", 0.9995, 0.9131, 0.6658], ["Sc", 0.3993, 0.2968, 0.7581], ["O", 0.1242, 0.7527, 0.4982], ["Sc", 0.5534, 0.6964, 0.5901], ["O", 0.9348, 0.2366, 0.3587], ["O", 0.3796, 0.6548, 0.6371], ["O", 0.8804, 0.0741, 0.7447], ["Sc", 0.3254, 0.6384, 0.3322], ["O", 0.4489, 0.8369, 0.7904], ["La", 0.9844, 0.9407, 0.7799], ["O", 0.9561, 0.0782, 0.24], ["Sc", 0.4379, 0.7965, 0.7052], ["O", 0.0301, 0.0699, 0.361], ["O", 0.4405, 0.23, 0.8381], ["O", 0.0195, 0.1344, 0.5866], ["La", 0.577, 0.8243, 0.4609], ["O", 0.0812, 0.5073, 0.5745], ["O", 0.2607, 0.9981, 0.5921], ["La", 0.8329, 0.0047, 0.6522], ["O", 0.539, 0.1895, 0.6244], ["Sc", 0.6389, 0.169, 0.438], ["La", 0.1988, 0.367, 0.5725], ["O", 0.5687, 0.6025, 0.4314], ["Sc", 0.3225, 0.4787, 0.6929], ["O", 0.8195, 0.4875, 0.8495], ["O", 0.5097, 0.2062, 0.2439], ["O", 0.2703, 0.3841, 0.7685], ["O", 0.5897, 0.4955, 0.3114], ["Sc", 0.955, 0.4222, 0.3543], ["La", 0.0237, 0.3087, 0.7698], ["O", 0.5983, 0.4553, 0.7704], ["La", 0.6719, 0.1313, 0.5632], ["O", 0.8718, 0.5331, 0.3196], ["Sc", 0.4488, 0.3381, 0.3635], ["O", 0.2998, 0.1777, 0.3208], ["La", 0.3654, 0.9922, 0.8006], ["O", 0.3449, 0.6843, 0.4167], ["La", 0.1443, 0.2774, 0.303], ["La", 0.3551, 0.5954, 0.8264], ["Sc", 0.9906, 0.4762, 0.6513], ["O", 0.1107, 0.5043, 0.3009], ["Sc", 0.6977, 0.2797, 0.6858], ["O", 0.6467, 0.1222, 0.8191], ["H", 0.9253, 0.1164, 0.2109], ["H", 0.3138, 0.5351, 0.2199], ["H", 0.4219, 0.2062, 0.2465], ["H", 0.6505, 0.1126, 0.2327], ["H", 0.8517, 0.4776, 0.8852], ["H", 0.5518, 0.5143, 0.859], ["H", 0.1313, 0.1897, 0.8613], ["H", 0.4375, 0.3042, 0.8602]]}, "definitions": "The barrier for holes is the channel's valence edge less the insulator's, and that for electrons is the insulator's conduction edge less the channel's. By our own rule, the glass's valence edge passes over one filled level for every 20 anions, which in oxides usually puts it 0.2 to 0.7 eV under the highest, and with nitrogen can put it further. Its conduction edge passes over up to as many empty levels that are spread over fewer than ten atoms.", "run_times": ["r²SCAN and HSE06 on the channel in our DFT code, 2 runs (3 to 12 atoms): 8 to 30 s each on 16 vCPUs (AMD EPYC, Intel Xeon).", "melt, quench and vibrations of the glass with PET-MAD, 6 runs (100 atoms): 1,692 to 2,012 s each on 4 vCPUs (AMD EPYC).", "r²SCAN relaxation of the glass in our DFT code, 6 runs (100 atoms): 200 to 399 s each on 16 vCPUs (AMD EPYC, Intel Xeon).", "levels of the glass in our DFT code, once with HSE06 and twice with dielectric-dependent PBE0, 6 runs (100 atoms): 235 to 506 s each on 16 vCPUs (AMD EPYC, Intel Xeon).", "melt and quench of the film with PET-MAD, 16 runs (122 atoms): 839 to 2,504 s each on 4 vCPUs (AMD EPYC, Intel Xeon).", "relaxation of the sheet on the film with PET-MAD and D3, 16 runs (158 atoms): 248 to 758 s each on 4 vCPUs (AMD EPYC, Intel Xeon).", "r²SCAN+rVV10 relaxation of the stack in our DFT code, 15 runs (158 atoms): 78 to 184 s each on 16 vCPUs (AMD EPYC, Intel Xeon).", "r²SCAN+rVV10 relaxation of the stack in our DFT code, with no result as it stopped with an error, 2 runs: 358 to 585 s each on 16 vCPUs (AMD EPYC)."]}